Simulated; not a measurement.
{"formula": "CaSc2TiO6", "space_group": "R3", "property": "point defect", "of": {"defect": "Al on Ti's site"}, "method": {"name": "r²SCAN supercell at one k-point, searched from several starting structures in PBEsol, relaxed in VASP, given its energies by single points in our DFT code, corrected for its size, and set against HSE06's band edges", "program": "VASP 6.6.1 for the supercells' structures, with our DFT code for their energies, our DFT code for the band edges and the permittivity, and pydefect 0.10.1 for the correction", "known_error": "Twenty-four acceptors' levels were 0.26 eV from measured ones on average, and mostly too deep, and localised holes were up to 0.8 eV too deep; formation energies were 0.5 eV off for Schottky and Frenkel pairs, nearly all in halides, and a like calculation of neutral oxygen vacancies was 0.8 eV off. All those tests but the oxygen vacancies' had VASP's energies for the supercells, and not our DFT code's. The cells weren't relaxed again in our DFT code, which would usually change the energies only slightly. A capture's relaxation and emission peak are more sensitive to that."}, "notes": ["Charges from +3 to −1 were calculated, in a supercell of 60 atoms whose images lie 9.5 Å apart. There, at one mean-value k-point, away from Γ, VASP relaxed 18 defect structures with PBEsol, and then, with r²SCAN, the best at each charge that the defect held. A relaxation stops, often at its first step in the second functional, once it is predicted to gain under 4 meV more in the first or 8 meV in the second, and that gain is counted. One that runs out of steps may have up to 50 meV left. The size correction (after Kumagai and Oba) uses a static permittivity of 21 to 22 by axis.", "This Al has no valence electron left to give once the defect's charge is −1, so at +1 the further holes are on the host's atoms. Only the nearest neighbours are listed, so longer bonds may be left out. In such a compound of Ti, HSE06's gap may be too wide as well as too narrow, and the levels' depths err with it. The edges' error also passes into the formation energies of charged states, and of those with a shallow or localised carrier.", "The remaining notes are on the crystal's structure and ground state.", "In a wide-gap oxide of Ti, V, Nb, Ta, Mo or W, the gap in r²SCAN is typically 0 to 15% below the measured edge of absorption, by our tests."], "caution": "Some of these results are doubtful; see the notes after them.", "structure": {"cell": {"a": 5.356, "c": 14.302}, "sites": [["Ca", "3a", 0, 0, 0], ["Sc", "3a", 0, 0, 0.2195], ["Sc", "3a", 0, 0, 0.7236], ["Ti", "3a", 0, 0, 0.5177], ["O", "9b", 0.0182, 0.3345, 0.1246], ["O", "9b", 0.0786, 0.7088, 0.2828]], "relaxed_in": "r²SCAN", "starting_structure": "a calculated one from the Alexandria database"}, "values": {"host_band_gap_eV": 5.21, "stable_charges": null, "transition_levels": [{"charges": "+1/0", "above_valence_band_eV": null, "below_conduction_band_eV": null}, {"charges": "0/-1", "above_valence_band_eV": null, "below_conduction_band_eV": null}], "formation_energy_with_fermi_level_at_valence_band_top_eV": {"+1": null, "0": 1.73, "-1": 2.87}, "formation_energy_with_fermi_level_in_mid_gap_eV": 0.27, "growth_for_these_energies": {"favours_the_defect": "most", "chemical_potentials_from_elements_at_0_K_eV": {"Al": -6.62, "Ti": -8.38}, "in_equilibrium_with": ["the phases into which the crystal would decompose, in its place", "O₂ gas at 1000 K and 1 bar", "solid CaTiO₃ from the Materials Project", "solid Ca₃Al₂TiO₈ (structure by analogy)"]}, "unpaired_electrons": {"+1": null, "0": 1, "-1": 0}, "capture_of_a_carrier": {"charge_before": 0, "captures": "electron", "zero_phonon_line_eV": 4.06, "relaxation_energy_eV": 1.29, "mean_phonon_energy_meV": 68, "huang_rhys_factor": 19.0, "classical_barrier_to_nonradiative_capture_eV": 1.48, "emission_peak_if_radiative_eV": 2.77, "emission_width_at_300_K_eV": 0.75}}, "ground_state": {"method": "r²SCAN", "program": "our DFT code", "energy_above_hull_meV_per_atom": 74, "magnetic_order": "none"}, "notes_on_the_results": {"notes": ["Aligned by the mean electrostatic potential, HSE06's valence-band top lies 0.70 eV below r²SCAN's, and its conduction-band bottom 0.61 eV above r²SCAN's, whose gap is 3.90 eV with the supercell's settings. Unless it is said below, a deep level stays put while those edges move, so its depth changes by that edge's shift.", "The formation energies and levels are from single points in our DFT code with r²SCAN, at the same k-point, on the structures that VASP relaxed: the perfect cell's and the defect's at charges of +2, +1, 0 and −1, and also as the trapped hole distorts it. The elements' energies are our DFT code's too, as the chemical potentials are. The structures, the spins, the orbitals that decide which states count and the relaxation that follows a capture are VASP's. So are r²SCAN's own gap and band edges above, and the energy by which the perfect crystal traps a carrier, which therefore compares only roughly with the energies here. Any other structure's energy is VASP's, plus the two codes' difference at the nearest of those charges.", "The level (+1/0) isn't settled, since if the localised hole comes out too deep, it comes out too near the valence band. At the level (0/−1) the hole is localised on a pair of O that were 2.57 Å apart. Its energy is taken from the orbital that it empties, in the distorted cell with that orbital filled, since r²SCAN would spread it out, and moves with the valence-band top from r²SCAN to HSE06.", "At a charge of −1, it has 6 O at 1.93 to 2.00 Å, where Ti had 6 O at 1.93 to 2.05 Å. At a charge of +1, it has 6 O at 1.80 to 2.03 Å, where Ti had 6 O at 1.93 to 2.05 Å, and lies 0.4 Å off the site, and two O have formed a bond of 1.54 Å. At a charge of 0 the defect has the localised hole. It is shared by two O, which close from 2.57 to 2.26 Å and hold 45% and 38% of its orbital.", "These energies put the crystal 74 meV per atom above its competing phases of other formulas, so it is taken as level with them, which narrows the chemical potentials' range or fixes them.", "At a charge of 0 the defect can capture an electron from the conduction-band bottom, which frees 4.06 eV. The atoms then move, by 2.0 amu^½ Å in mass-weighted distance, and give 1.29 eV to phonons, so the emission peaks at 2.77 eV. Of that relaxation, 0.36 eV is the correction for the cell's size, mostly for the ions' polarisation beyond it. The motion and its forces are only those within the cell. By the forces that set off that motion, the phonons' mean energy is 68 meV, and so the Huang–Rhys factor is 19. That makes the band 0.70 eV wide at half its height in the cold, and 0.75 eV at 300 K. The two states' parabolas cross 1.5 eV up, which is the classical barrier to capture without light. Any error in HSE06's gap passes into these energies. Stiff modes rule the phonons' mean energy, so the Huang–Rhys factor is a lower bound. The electron is taken from its band's edge, though by this method it first traps itself in this crystal, by 0.83 eV, which would lower the zero-phonon line by as much. In our tests in GaN, this method's emission peaks were 0.15 to 0.9 eV too low.", "A state at a charge of +2 isn't counted, since this method can't put a further, loosely held hole on the same footing as the trapped first one.", "By this method a hole also traps itself in the perfect crystal, by 0.67 eV, so no more than the rest of its depth binds it to the defect.", "O₂ is taken as no richer than at 1000 K and 1 bar, and all else is at 0 K. With the Fermi level less than 2.34 eV below the conduction-band bottom its energy is below zero, so it would form until it had pushed the Fermi level back. No growth is in equilibrium with so unstable a crystal. Its own atoms' chemical potentials are on average 0.07 eV higher than those that are used, and one element's may be many times that, which would shift the formation energies, but not the levels.", "With two or more holes, this defect may have a lower structure than the search found, since two O atoms can then bond, and not every pair was tried. So the values that this is likeliest to change aren't given, and the others are for the structures that were found."]}, "run_times": {"this_property": ["Our DFT code, r²SCAN single point (10 atoms, 98 k-points): 8 s on 4 vCPUs (Intel Xeon).", "Our DFT code, HSE06 single point with band energies (10 atoms, 50 k-points, bands at 3 k-points): 33 s on 16 vCPUs (AMD EPYC).", "Our DFT code, r²SCAN single point with band energies (10 atoms, 196 k-points, bands at 4 k-points): 16 s on 4 vCPUs (AMD EPYC).", "Our DFT code, r²SCAN DFPT Γ-point phonons, permittivity and Born charges with their ground state (10 atoms, 98 k-points, further k-points of its own for the field's response): 20 s on 16 vCPUs (AMD EPYC).", "pydefect, finite-size charge corrections, 28 runs: 2 to 3 s each on 4 vCPUs (AMD EPYC), summing to 63 s.", "Our DFT code, r²SCAN single point, 6 runs (60 atoms, 1 k-point): from 14 s (charged cell) to 38 s (spin-polarised) on 4 vCPUs (Intel Xeon), summing to 2.2 min.", "Our DFT code, r²SCAN single point with band energies (10 atoms, 196 k-points, bands at 16 k-points): 13 s on 4 vCPUs (Intel Xeon).", "Its runs, timed or not, include those on the perfect crystal, and any on an element, but not those behind its hull of competing phases."]}}